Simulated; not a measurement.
{"formula": "LiHP2O6", "space_group": "C2/c", "property": "electric field gradients and quadrupole couplings", "method": {"name": "r²SCAN", "program": "dft", "known_error": "In our tests on 74 crystals, 83 quadrupole couplings of various elements lay typically 10% from the measured ones, and within 25% four times in five, though small ones can be far off."}, "notes": ["The gradients are for atoms at rest. Vzz is the tensor's principal value of largest size. A coupling is the size of eQVzz/h, for the isotope's tabulated quadrupole moment Q (Stone, IAEA, INDC(NDS)-0833, 2021). A site's number counts its element's sites in the structure's order.", "Our tests had no ²H. Where water or a CH₃, NH₃ or NH₄ group turns, a measured coupling is an average, and can be far smaller.", "The remaining notes are on the crystal's structure and ground state.", "The gap in r²SCAN is typically 20 to 30% too narrow, by our tests."], "values": {"sites": {"Li": {"Vzz_1e21_V_per_m2": -0.163, "asymmetry": 0.08, "Vzz_axis": "along a", "isotope": "7Li", "quadrupole_coupling_size_MHz": 0.157, "highest_NQR_line_MHz": 0.079}, "H": {"Vzz_1e21_V_per_m2": 0.61, "asymmetry": 0.18, "isotope": "2H", "quadrupole_coupling_size_MHz": 0.042, "highest_NQR_line_MHz": 0.034}, "P": {"Vzz_1e21_V_per_m2": -7.77, "asymmetry": 0.54}, "O1": {"Vzz_1e21_V_per_m2": 10.4, "asymmetry": 0.63, "isotope": "17O", "quadrupole_coupling_size_MHz": 6.45, "highest_NQR_line_MHz": 1.81}, "O2": {"Vzz_1e21_V_per_m2": 7.79, "asymmetry": 0.16, "isotope": "17O", "quadrupole_coupling_size_MHz": 4.82, "highest_NQR_line_MHz": 1.44}, "O3": {"Vzz_1e21_V_per_m2": 13.9, "asymmetry": 0.39, "isotope": "17O", "quadrupole_coupling_size_MHz": 8.62, "highest_NQR_line_MHz": 2.52}}}, "structure": {"cell": {"a": 10.274, "b": 10.514, "c": 4.658, "beta": 109.93}, "sites": [["Li", "4e", 0, 0.198, 0.25], ["H", "4e", 0, 0.6795, 0.25], ["P", "8f", 0.195, 0.4126, 0.6493], ["O", "8f", 0.0809, 0.3162, 0.617], ["O", "8f", 0.1608, 0.1284, 0.2114], ["O", "8f", 0.1601, 0.4636, 0.3079]], "relaxed_in": "r²SCAN", "starting_structure": "a calculated one from the Alexandria database"}, "ground_state": {"method": "r²SCAN", "program": "dft", "energy_above_hull_meV_per_atom": 18, "magnetic_order": "none"}, "run_times": {"this_property": ["r²SCAN single point with electric field gradients (20 atoms, 168 k-points): 7 s on 16 vCPUs (AMD EPYC)."]}}